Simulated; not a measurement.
{"formula": "Co3PdN", "space_group": "Pm-3m", "property": "Bader charges", "method": {"name": "r²SCAN, with Bader's analysis of the density", "program": "our DFT code", "known_error": "In our tests on over 100 crystals, our DFT code's and VASP's mean charges of an element differed by 0.01 e in the median, and by about 0.3 e at most, in perchlorates, where our DFT code's match a calculation with all the electrons."}, "notes": ["A Bader charge is not an oxidation state: in a salt it's usually smaller, and in an alloy it also counts how the atoms share the space.", "Our own script averages the atoms' charges, and gives any maximum of the density on a bond between two like atoms of a non-metal or metalloid to those atoms.", "Electrons between the atoms, as in an electride, count as an atom's unless the density has a maximum there.", "The remaining notes are on the crystal's structure and ground state.", "r²SCAN can give a metal moments that are too large, or that the real one lacks, and can choose the wrong order."], "values": {"mean_charges_e": {"Co": 0.65, "Pd": -0.54, "N": -1.42}, "mean_basin_volumes_Å3": {"Co": 9.9, "Pd": 16.7, "N": 8.2}}, "structure": {"cell": {"a": 3.79}, "sites": [["Co", "3c", 0, 0.5, 0.5], ["Pd", "1a", 0, 0, 0], ["N", "1b", 0.5, 0.5, 0.5]], "relaxed_in": "r²SCAN", "starting_structure": "a calculated one, made by putting other elements into a structure from the Materials Project or the Crystallography Open Database and relaxing it with the learned potential PET-OMat"}, "ground_state": {"method": "r²SCAN", "program": "our DFT code", "energy_above_hull_meV_per_atom": 0, "magnetic_order": "ferromagnetic"}, "run_times": {"this_property": ["Our DFT code, r²SCAN single point with Bader charges (5 atoms, 1,458 k-points, spin-polarised): 29 s on 4 vCPUs (AMD EPYC)."]}}